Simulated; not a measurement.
{"formula": "SrHg2Sn2", "space_group": "C2/m", "property": "orbital make-up of the electronic states", "method": {"name": "r²SCAN, with Löwdin's projections of the states", "program": "our DFT code", "known_error": "In our tests on 61 crystals, our DFT code and VASP agreed within 0.05 eV on a centre and 1 point on a share nine times in ten, but another choice of orbitals often changes a share by 10 to 60% of itself, and typically moves a centre by 0.1 eV, or by 0.3 for an early metal's d and 0.7 for a metal's p."}, "notes": ["Our DFT code projects the states on free atoms' orbitals, made orthogonal by Löwdin's method, and our own script averages over energy, so counts and shares are approximate.", "A shell's centre is the mean energy of the middle 80% of its filled states, over all its element's atoms, and its marks are the means around their 10% and 90% points. Its count includes its share of the bonds, so a formally empty shell has one too.", "Energies are from the Fermi level, and states are counted down to −17 eV. A shell may have gaps between its marks, so its centre is a mean and needn't be a level. Weight in a distant band can pull a mark far out, and the centre too.", "Densities of states are of both spins, and are converged to about 5%, except beside narrow peaks and in dips. Those at the Fermi level are averaged over about 0.1 eV, so beside a steep edge they take in its tail.", "The rest of the states lies in shells that aren't named, such as most elements' outer s, or in no orbital, as between the atoms. Most metals' empty p shells aren't projected on, so their neighbours' counts and shares take in part of that weight.", "The empty d shell of Sr is projected on for the shares, and not for the counts.", "The d shell of Sr is wide enough to take in part of the neighbours' states, so its weight at the Fermi level can be too high.", "These states are calculated without spin–orbit coupling, which would split Hg 5d and Sn 5p."], "caution": "The crystal's structure or ground state is in some doubt; see the notes after the results.", "structure": {"cell": {"a": 12.843, "b": 4.949, "c": 10.102, "beta": 118.07}, "sites": [["Sr", "4i", 0.1753, 0, 0.2154], ["Hg", "4i", 0.1554, 0, 0.8563], ["Hg", "4i", 0.3909, 0, 0.5923], ["Sn", "4i", 0.1253, 0, 0.5565], ["Sn", "4i", 0.4381, 0, 0.0901]], "relaxed_in": "r²SCAN", "starting_structure": "a calculated one from the Materials Project"}, "values": {"filled_shells": {"Hg 5d": {"electrons_per_atom": 9.9, "centre_eV": -7.77, "lower_mark_eV": -8.2, "upper_mark_eV": -7.2}, "Sn 5s": {"electrons_per_atom": 1.7, "centre_eV": -7.51, "lower_mark_eV": -9.7, "upper_mark_eV": -3.3}, "Sn 5p": {"electrons_per_atom": 3.5, "centre_eV": -2.67, "lower_mark_eV": -6.8, "upper_mark_eV": -0.8}}, "states_at_the_fermi_level_per_eV_per_atom": 0.2, "mean_states_per_eV_per_atom_in_ranges_from_the_fermi_level": {"−1.5 to 0 eV": 0.39, "−0.3 to 0 eV": 0.18, "0 to 0.3 eV": 0.22, "0 to 1.5 eV": 0.42}, "shares_at_the_fermi_level_percent": {"Sn 5p": 55, "Sr 4d": 16, "Sn 5s": 4, "Hg 5d": 3, "the rest": 22}, "states_at_the_fermi_level_per_eV_per_atom_of_its_element": {"Sr 4d": 0.16, "Hg 5d": 0.013, "Sn 5s": 0.021, "Sn 5p": 0.28}}, "ground_state": {"method": "r²SCAN", "program": "our DFT code", "energy_above_hull_meV_per_atom": 0, "magnetic_order": "none"}, "notes_on_the_results": {"notes": ["Within 1.5 eV of the Fermi level the density of states, per eV and atom and averaged over about 0.1 eV, is highest (0.60) at −1.40 eV. It stays above half of that from −2.83 to −0.63 eV, which reaches beyond those 1.5 eV. Within 1.5 eV of the Fermi level it is lowest (0.18) at −0.15 eV.", "The remaining notes are on the crystal's structure and ground state.", "Learned potentials relaxed some other structures of this formula and put them higher, and DFT didn't calculate them, so one may still be lower."]}, "run_times": {"this_property": ["Our DFT code, r²SCAN single point with density of states, 2 runs (10 atoms, 8×8×8 k-mesh, 15×15×15 k-mesh for the density of states): 1.8 to 1.9 min each on 16 vCPUs (AMD EPYC).", "Of these, the runs added for the analysis of the shells (methods run: r²SCAN) used 29 vCPU-minutes.", "Of these, the runs added for the analysis of the Fermi level (methods run: r²SCAN) used 31 vCPU-minutes.", "A calculation may also rest on runs that weren't added for it."]}}